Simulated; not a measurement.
{"formula": "Ba6Mg2In", "space_group": "Fmmm", "property": "relaxed structure and formation energy", "method": {"name": "r²SCAN", "program": "dft", "known_error": "On alloys and other crystals with few anions or none in our tests, it missed measured formation enthalpies by 0.05 eV per atom and volumes by 1.5% on average. Its competing phases and elements may have used any of our builds. Put on one zero, their energies agreed within 0.13 meV per atom in nine of ten, but about one magnetic run in fifty ended in another state."}, "notes": ["A learned potential took the relaxation's first steps, and DFT finished it. No distortion of lower symmetry was looked for, except any that an order of spins or orbitals brings, so the crystal may be unstable against one.", "The hull is built from a list of measured and predicted phases of these elements, in the same method. Most of those were relaxed by a learned potential and then loosely by DFT, which in a few left the potential's cell as it was.", "The states at the Fermi level are averaged over about 0.1 eV.", "A label such as Ba1 counts that element's sites, in the structure's order.", "The formation energy is relative to bcc Ba, hcp Mg and tetragonal In.", "Our list of phases has no other structure of this formula, so none was compared."], "caution": "Some of these results are doubtful; see the notes after them.", "structure": {"cell": {"a": 6.171, "b": 15.628, "c": 18.508}, "sites": [["Ba", "8h", 0, 0.3718, 0], ["Ba", "16m", 0, 0.1338, 0.1619], ["Mg", "8i", 0, 0, 0.3265], ["In", "4a", 0, 0, 0]], "relaxed_in": "r²SCAN", "before_relaxation": {"source": "a calculated one from the Alexandria database", "space_group": "Fmmm", "cell": {"a": 6.185, "b": 15.312, "c": 18.542}, "sites": [["Ba", "8h", 0, 0.3678, 0], ["Ba", "16m", 0, 0.1359, 0.163], ["Mg", "8i", 0, 0, 0.3279], ["In", "4a", 0, 0, 0]]}}, "values": {"formation_energy_eV_per_atom": -0.173, "energy_above_hull_meV_per_atom": 15, "cohesive_energy_eV_per_atom": 2.18, "band_gap_eV": 0.0, "states_at_fermi_level_per_eV_per_atom": 0.88, "unenhanced_sommerfeld_coefficient_mJ_per_K2_per_mol_of_atoms": 2.08, "density_g_per_cm3": 3.67, "volume_Å3_per_atom": 49.58, "magnetic_order": "ferromagnetic", "kind_of_order_is_decided_in_this_method": false, "net_moment_μB_per_formula_unit": 0.2, "dimensions_of_bonding": 3, "is_polar": false, "nearest_neighbours_Å": {"Ba–In": 3.65, "Ba–Mg": 3.7}, "neighbours": {"Ba1": "2 In at 3.68 Å, 2 Mg at 3.78 Å and 9 Ba at 4.01 to 4.90 Å", "Ba2": "1 In at 3.65 Å, 3 Mg (1 at 3.70 and 2 at 3.73 Å) and 9 Ba at 4.18 to 4.88 Å", "Mg": "8 Ba (2 at 3.70, 4 at 3.73 and 2 at 3.78 Å)", "In": "8 Ba (4 at 3.65 and 4 at 3.68 Å) [cube]"}, "lowest_mixture_of_other_formulas": [{"formula": "Ba28In11", "space_group": "Imm2", "share_of_atoms": 0.394, "formation_energy_eV_per_atom": -0.395, "structure_is_by_analogy": true}, {"formula": "BaMg2", "space_group": "P6_3/mmc", "share_of_atoms": 0.333, "formation_energy_eV_per_atom": -0.097, "structure_is_from": "the Materials Project"}, {"formula": "Ba", "share_of_atoms": 0.273}], "energy_above_that_mixture_meV_per_atom": 15}, "notes_on_the_results": {"notes": ["The relaxed crystal is itself among the listed phases, one from Alexandria.", "The magnetic order is undecided, since no order with opposed spins was tried. DFT often gives a metal weak moments that the real one lacks, so this one's may not be real."]}, "run_times": {"relaxation_and_ground_state": ["The learned potential PET-MAD, first guess at the structure, which DFT may not use (9 atoms): 14 s on 4 vCPUs (AMD EPYC).", "r²SCAN single point, 4 runs (9 atoms): from 11 s (81 k-points, light settings) to 37 s (81 k-points, spin-polarised, light settings) on 4 vCPUs (AMD EPYC), summing to 1.8 min.", "r²SCAN relaxation, 3 runs (9 atoms): from 15 s (192 k-points, 4 steps) to 41 s (81 k-points, spin-polarised, 6 steps) on 16 vCPUs (AMD EPYC), summing to 91 s.", "r²SCAN single point with band energies (9 atoms, 192 k-points, bands at 121 k-points, spin-polarised): 43 s on 16 vCPUs (AMD EPYC).", "Together these used 44 vCPU-minutes."]}}